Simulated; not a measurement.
{"formula": "LaPtAl11", "space_group": "C2/m", "property": "plasma frequency and Fermi velocity", "method": {"name": "r²SCAN", "program": "The DFT code and BoltzTraP2 26.3.1", "known_error": "In our tests on 28 metals, its plasma frequencies missed the measured ones by 13% in the median and were mostly too high, most of all in the magnets Fe and FeSn, at 1.7 and 2.6 times the measured."}, "notes": ["BoltzTraP2 interpolated the bands from 5863 irreducible k-points. The sums over the Fermi surface are at 300 K, without spin–orbit coupling. The plasma frequency is Drude's, unscreened. All electrons are taken to have one mean free path λ, which isn't calculated. Correlations that make electrons heavier are left out."], "structure": {"cell": {"a": 5.194, "b": 12.75, "c": 7.244, "beta": 110.06}, "sites": [["La", "2a", 0, 0, 0], ["Pt", "2d", 0, 0.5, 0.5], ["Al", "2c", 0, 0, 0.5], ["Al", "4e", 0.25, 0.25, 0], ["Al", "8j", 0.1111, 0.3896, 0.2293], ["Al", "8j", 0.1745, 0.1771, 0.3572]], "relaxed_in": "r²SCAN", "starting_structure": "a calculated one from the Alexandria database"}, "values": {"plasma_frequency_eV": 5.76, "rms_fermi_velocity_1e5_m_per_s": 7.27, "resistivity_times_mean_free_path_1e-16_ohm_m2": 11.5, "lowest_plasma_frequency_eV": 4.81, "highest_plasma_frequency_eV": 6.54, "resistivity_times_mean_free_path_along_best_axis_1e-16_ohm_m2": 9.4, "resistivity_times_mean_free_path_along_worst_axis_1e-16_ohm_m2": 15.5}, "ground_state": {"method": "r²SCAN", "program": "dft", "energy_above_hull_meV_per_atom": 79, "magnetic_order": "none"}, "notes_on_the_results": {"notes": ["The plasma frequency is 6.54 eV at 11° from the normal to the ab plane, 5.80 at 11° from a and 4.81 along b, with a root mean square of 5.76. On their own k-mesh, these sums have 0.42 states per eV and atom at the Fermi level.", "The resistivity times λ is 9.40 × 10⁻¹⁶ Ω m² at 10° from the normal to the ab plane, 11.2 at 10° from a and 15.5 along b, with a harmonic mean of 11.5."]}, "run_times": {"this_property": ["r²SCAN single point with band energies, 13 runs (13 atoms, 240 k-points): from 8 s (bands at 114 k-points) to 29 s (bands at 1,465 k-points) on 16 vCPUs, summing to 3.6 min.", "BoltzTraP2, band interpolation and Boltzmann transport, 4 runs (13 atoms): from 9 s (7 bands, 114 irreducible k-points) to 42 s (8 bands, 2,051 irreducible k-points) on 4 vCPUs (AMD EPYC), summing to 75 s.", "BoltzTraP2, band interpolation and Boltzmann transport (13 atoms, 8 bands, 5,863 irreducible k-points): 2.4 min on 32 vCPUs (AMD EPYC).", "Together these used 2.3 vCPU-hours."]}}